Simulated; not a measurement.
{"formula": "KOsP", "space_group": "P4/nmm", "property": "relaxed structure and formation energy", "method": {"name": "r²SCAN+rVV10", "program": "our DFT code", "known_error": "On layered crystals in our tests, it missed measured formation enthalpies by 0.08 eV per atom and volumes by 1.9% on average. Its competing phases and elements may have used any of our builds. Put on one zero, their energies agreed within 0.13 meV per atom in nine of ten, but about one magnetic run in fifty ended in another state."}, "notes": ["The values with spin–orbit coupling rest on a further run, with no atom moved and the spins started along c. All the others leave it out. In our tests on six compounds, our DFT code and VASP differed by 0.01 eV per atom on average in the coupling's effect on the formation energy.", "The hull is built from a list of measured and predicted phases of these elements, in the same method. Most of those were relaxed by a learned potential and then loosely by DFT, which in a few left the potential's cell as it was.", "In our tests the cohesive energies of 22 transition metals missed by 0.4 eV per atom on average, and a compound carries its elements' errors in proportion.", "The states at the Fermi level are averaged over about 0.1 eV.", "The formation energy is relative to bcc K, hcp Os and black P (measured enthalpies usually start from red P or else from white P, which lies higher).", "Our list of phases has no other structure of this formula, so none was compared."], "caution": "Some of these results are doubtful; see the notes after them.", "values": {"formation_energy_eV_per_atom": -0.403, "energy_above_hull_meV_per_atom": 1, "cohesive_energy_eV_per_atom": 4.76, "band_gap_eV": 0.0, "states_at_fermi_level_per_eV_per_atom": 0.4, "unenhanced_sommerfeld_coefficient_mJ_per_K2_per_mol_of_atoms": 0.93, "density_g_per_cm3": 5.27, "volume_Å3_per_atom": 27.34, "magnetic_order": "ferromagnetic", "kind_of_order_is_decided_in_this_method": false, "net_moment_μB_per_formula_unit": 0.12, "formation_energy_with_spin_orbit_eV_per_atom": -0.389, "band_gap_with_spin_orbit_eV": 0.0, "states_at_fermi_level_with_spin_orbit_per_eV_per_atom": 0.42, "dimensions_of_bonding": 2, "is_polar": false, "nearest_neighbours_Å": {"Os–P": 2.34, "K–P": 3.3}, "neighbours": {"K": "4 P at 3.30 Å [KP₄, all to one side, with angles of 75 and 118°]", "Os": "4 P at 2.34 Å and 4 Os at 2.83 Å [OsP₄ tetrahedron, angles 106 to 118°]", "P": "4 Os at 2.34 Å and 4 K at 3.30 Å [POs₄K₄ square antiprism]"}, "shortest_distances_of_other_pairs_Å": {"K–Os": 3.53, "K–K": 4.0}, "lowest_mixture_of_other_formulas": [{"formula": "K3Os2P3", "space_group": "P2_1/m", "share_of_atoms": 0.889, "formation_energy_eV_per_atom": -0.455, "structure_is_by_analogy": true}, {"formula": "Os", "share_of_atoms": 0.111}], "energy_above_that_mixture_meV_per_atom": 1}, "structure": {"origin_choice": 2, "cell": {"a": 3.996, "c": 10.275}, "sites": [["K", "2c", 0.25, 0.25, 0.2834], ["Os", "2a", 0.75, 0.25, 0], ["P", "2c", 0.25, 0.25, 0.8821]], "relaxed_in": "r²SCAN+rVV10", "before_relaxation": {"source": "a calculated one from the Open Quantum Materials Database", "space_group": "P4/nmm", "origin_choice": 2, "cell": {"a": 4.033, "c": 10.083}, "sites": [["K", "2c", 0.25, 0.25, 0.2905], ["Os", "2a", 0.75, 0.25, 0], ["P", "2c", 0.25, 0.25, 0.8796]]}}, "notes_on_the_results": {"notes": ["DFT reaches this structure both by itself and after a learned potential has taken the relaxation's first steps. No distortion of lower symmetry was looked for, except any that an order of spins or orbitals brings, so the crystal may be unstable against one.", "Through its 4 P, Os shares edges with 4 Os, and corners with 4 Os (Os–P–Os 118°). That count leaves out K.", "The strongest bonds, judged by their lengths, form layers, and the shortest contact between those is K–K at 5.27 Å.", "The relaxed crystal is itself among the listed phases, one from OQMD.", "The magnetic order is undecided, since the lowest states are too close to rank with confidence. DFT often gives a metal weak moments that the real one lacks, so this one's may not be real."]}, "run_times": {"relaxation_and_ground_state": ["The learned potential PET-MAD, first guess at the structure, which DFT may not use (6 atoms): 10 s on 4 vCPUs (AMD EPYC).", "Our DFT code, r²SCAN+rVV10 single point, 9 runs: from 8 s (6 atoms, 196 k-points, light settings) to 28 s (6 atoms, 196 k-points, spin-polarised, light settings) on 4 vCPUs (Intel Xeon), summing to 3.0 min.", "Our DFT code, r²SCAN+rVV10 single point, 2 runs (12 atoms, spin-polarised, light settings): 7 s (100 k-points) and 26 s (128 k-points) on 16 vCPUs (Intel Xeon).", "Our DFT code, r²SCAN+rVV10 relaxation, 4 runs (6 atoms): from 17 s (256 k-points, spin-polarised, 7 steps) to 22 s (588 k-points, 6 steps) on 16 vCPUs (Intel Xeon), summing to 77 s.", "Our DFT code, r²SCAN+rVV10 relaxation, 3 runs (6 atoms): from 17 s (100 k-points, 5 steps) to 27 s (256 k-points, 6 steps) on 4 vCPUs (Intel Xeon), summing to 66 s.", "Our DFT code, r²SCAN+rVV10 single point with band energies (6 atoms, 588 k-points, bands at 149 k-points, spin-polarised): 20 s on 16 vCPUs (Intel Xeon).", "Our DFT code, r²SCAN+rVV10 single point with density of states (6 atoms, 150 k-points, 1,200-point k-mesh for the density of states, spin-polarised): 13 s on 16 vCPUs (Intel Xeon).", "Our DFT code, r²SCAN+rVV10+SOC single point with density of states (6 atoms, 150 k-points, 1,200-point k-mesh for the density of states): 33 s on 16 vCPUs (Intel Xeon).", "Together these used 64 vCPU-minutes."]}}